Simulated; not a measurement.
{"formula": "MgPt2Au8", "space_group": "C2/m", "property": "relaxed structure and formation energy", "method": {"name": "r²SCAN", "program": "dft", "known_error": "On alloys and other crystals with few anions or none in our tests, it missed measured formation enthalpies by 0.05 eV per atom and volumes by 1.5% on average. Its competing phases and elements may have used any of our builds. Put on one zero, their energies agreed within 0.13 meV per atom in nine of ten, but about one magnetic run in fifty ended in another state."}, "notes": ["A learned potential took the relaxation's first steps, and DFT finished it. No distortion of lower symmetry was looked for, except any that an order of spins or orbitals brings, so the crystal may be unstable against one.", "The values with spin–orbit coupling rest on a further run, with no atom moved. All the others leave it out.", "The hull is built from a list of measured and predicted phases of these elements, in the same method. Most of those were relaxed by a learned potential and then loosely by DFT, which in a few left the potential's cell as it was.", "In our tests the cohesive energies of 22 transition metals missed by 0.4 eV per atom on average, and a compound carries its elements' errors in proportion.", "The states at the Fermi level are averaged over about 0.1 eV.", "A label such as Au1 counts that element's sites, in the structure's order.", "The formation energy is relative to hcp Mg, fcc Pt and fcc Au.", "Our list of phases has no other structure of this formula, so none was compared."], "values": {"formation_energy_eV_per_atom": -0.142, "energy_above_hull_meV_per_atom": 68, "cohesive_energy_eV_per_atom": 3.82, "band_gap_eV": 0.0, "states_at_fermi_level_per_eV_per_atom": 0.34, "unenhanced_sommerfeld_coefficient_mJ_per_K2_per_mol_of_atoms": 0.81, "density_g_per_cm3": 17.74, "volume_Å3_per_atom": 16.93, "magnetic_order": "none", "formation_energy_with_spin_orbit_eV_per_atom": -0.145, "band_gap_with_spin_orbit_eV": 0.0, "states_at_fermi_level_with_spin_orbit_per_eV_per_atom": 0.35, "dimensions_of_bonding": 3, "is_polar": false, "nearest_neighbours_Å": {"Pt–Au": 2.83, "Au–Au": 2.85, "Mg–Au": 2.86}, "neighbours": {"Mg": "12 Au (2 at 2.86, 6 at 2.87 and 4 at 2.89 Å) [cuboctahedron]", "Pt": "10 Au at 2.83 to 2.91 Å and 2 Pt at 2.84 Å [cuboctahedron]", "Au1": "3 Pt (1 at 2.84 and 2 at 2.88 Å), 8 Au (2 at 2.85, 4 at 2.91 and 2 at 2.92 Å) and 1 Mg at 2.86 Å [cuboctahedron]", "Au2": "1 Mg at 2.87 Å, 8 Au (4 at 2.88, 3 at 2.89 and 1 at 2.91 Å) and 3 Pt (1 at 2.89 and 2 at 2.91 Å) [cuboctahedron]", "Au3": "3 Pt (1 at 2.83 and 2 at 2.91 Å), 7 Au (3 at 2.85, 1 at 2.87 and 3 at 2.89 Å) and 2 Mg at 2.89 Å [cuboctahedron]", "Au4": "9 Au at 2.85 to 2.95 Å, 1 Pt at 2.86 Å and 2 Mg at 2.87 Å [cuboctahedron]"}, "lowest_mixture_of_other_formulas": [{"formula": "Au", "share_of_atoms": 0.636}, {"formula": "Mg3Pt4Au5", "space_group": "P2/m", "share_of_atoms": 0.218, "formation_energy_eV_per_atom": -0.543, "structure_is_from": "our own calculations"}, {"formula": "MgPt3", "space_group": "Pm-3m", "share_of_atoms": 0.145, "formation_energy_eV_per_atom": -0.625, "structure_is_from": "the Materials Project"}], "energy_above_that_mixture_meV_per_atom": 68}, "structure": {"cell": {"a": 14.66, "b": 4.106, "c": 6.399, "beta": 104.72}, "sites": [["Mg", "2a", 0, 0, 0], ["Pt", "4i", 0.2734, 0, 0.3689], ["Au", "4i", 0.0919, 0, 0.4513], ["Au", "4i", 0.1823, 0, 0.9115], ["Au", "4i", 0.3643, 0, 0.8155], ["Au", "4i", 0.4524, 0, 0.2677]], "relaxed_in": "r²SCAN", "before_relaxation": {"source": "a calculated one from the Alexandria database", "space_group": "C2/m", "cell": {"a": 14.773, "b": 4.137, "c": 6.499, "beta": 105.25}, "sites": [["Mg", "2a", 0, 0, 0], ["Pt", "4i", 0.2733, 0, 0.3693], ["Au", "4i", 0.092, 0, 0.4511], ["Au", "4i", 0.1822, 0, 0.9113], ["Au", "4i", 0.364, 0, 0.8155], ["Au", "4i", 0.4525, 0, 0.2682]]}}, "notes_on_the_results": {"notes": ["No lower state came from starting with parallel or opposed spins."]}, "run_times": {"relaxation_and_ground_state": ["The learned potential PET-MAD, first guess at the structure, which DFT may not use (11 atoms): 10 s on 4 vCPUs (AMD EPYC).", "r²SCAN single point, 4 runs (11 atoms): from 14 s (200 k-points, light settings) to 33 s (72 k-points, spin-polarised) on 4 vCPUs (Intel Xeon), summing to 85 s.", "r²SCAN single point, 9 runs: from 9 s (11 atoms, 200 k-points, spin-polarised, light settings) to 51 s (22 atoms, 120 k-points, spin-polarised, light settings) on 16 vCPUs, summing to 3.0 min.", "r²SCAN relaxation, 2 runs (11 atoms, 5 steps): 12 s (225 k-points) and 27 s (540 k-points) on 16 vCPUs.", "r²SCAN single point with band energies (11 atoms, 240 k-points, bands at 348 k-points): 13 s on 16 vCPUs (AMD EPYC).", "r²SCAN single point with density of states (11 atoms, 135 k-points, 1,080-point k-mesh for the density of states): 12 s on 16 vCPUs (AMD EPYC).", "r²SCAN+SOC single point with density of states (11 atoms, 135 k-points, 1,080-point k-mesh for the density of states): 56 s on 16 vCPUs (AMD EPYC).", "Together these used 86 vCPU-minutes."]}}